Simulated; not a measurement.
{"formula": "MgIn4Sn3", "space_group": "Immm", "property": "Bader charges", "method": {"name": "r²SCAN, with Bader's analysis of the density", "program": "our DFT code", "known_error": "In our tests on over 100 crystals, our DFT code's and VASP's mean charges of an element differed by 0.01 e in the median, and by about 0.3 e at most, in perchlorates, where our DFT code's match a calculation with all the electrons."}, "notes": ["Sites are numbered by element in the order of the structure's list, and are given only where an element's atoms differ by 0.05 e or more.", "A Bader charge is not an oxidation state: in a salt it's usually smaller, and in an alloy it also counts how the atoms share the space.", "Our own script averages the atoms' charges, and gives any maximum of the density on a bond between two like atoms of a non-metal or metalloid to those atoms.", "Electrons between the atoms, as in an electride, count as an atom's unless the density has a maximum there.", "The values leave out spin–orbit coupling.", "The remaining notes are on the crystal's structure and ground state.", "r²SCAN puts grey tin, the reference for Sn, about 0.1 eV per atom too far below white tin, the metal (against the real difference in Mehl et al., arXiv:2010.07168). So a metal's formation energy can be about 0.1 eV too high for each Sn atom, as our fit to measured intermetallics also finds, with a wide scatter. That changes its energy above the hull only where elemental Sn is a competing phase."], "structure": {"cell": {"a": 3.234, "b": 5.075, "c": 25.752}, "sites": [["Mg", "2a", 0, 0, 0], ["In", "4j", 0.5, 0, 0.1013], ["In", "4j", 0.5, 0, 0.2233], ["Sn", "2c", 0.5, 0.5, 0], ["Sn", "4j", 0.5, 0, 0.3465]], "relaxed_in": "r²SCAN", "starting_structure": "a calculated one from the Alexandria database"}, "values": {"mean_charges_e": {"Mg": 1.51, "In": -0.12, "Sn": -0.35}, "charges_of_unlike_sites_e": {"In1": -0.26, "In2": 0.03, "Sn1": -0.91, "Sn2": -0.07}, "mean_basin_volumes_Å3": {"Mg": 7.1, "In": 27.0, "Sn": 32.0}}, "ground_state": {"method": "r²SCAN", "program": "our DFT code", "energy_above_hull_meV_per_atom": 122, "magnetic_order": "none"}, "run_times": {"this_property": ["Our DFT code, r²SCAN single point with Bader charges (8 atoms, 480 k-points): 29 s on 4 vCPUs (AMD EPYC)."]}}